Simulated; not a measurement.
{"formula": "Y6AgAl5", "space_group": "Cmmm", "property": "Bader charges", "method": {"name": "r²SCAN, with Bader's analysis of the density", "program": "our DFT code", "known_error": "In our tests on over 100 crystals, our DFT code's and VASP's mean charges of an element differed by 0.01 e in the median, and by about 0.3 e at most, in perchlorates, where our DFT code's match a calculation with all the electrons."}, "notes": ["A Bader charge is not an oxidation state: in a salt it's usually smaller, and in an alloy it also counts how the atoms share the space.", "Our own script averages the atoms' charges, and gives any maximum of the density on a bond between two like atoms of a non-metal or metalloid to those atoms.", "Electrons between the atoms, as in an electride, count as an atom's unless the density has a maximum there."], "structure": {"cell": {"a": 5.111, "b": 15.338, "c": 7.238}, "sites": [["Y", "4k", 0, 0, 0.2498], ["Y", "8n", 0, 0.3337, 0.2496], ["Ag", "2b", 0.5, 0, 0], ["Al", "2c", 0.5, 0, 0.5], ["Al", "4i", 0, 0.1647, 0], ["Al", "4j", 0, 0.1669, 0.5]], "relaxed_in": "r²SCAN", "starting_structure": "a calculated one from the Alexandria database"}, "values": {"mean_charges_e": {"Y": 1.41, "Ag": -1.32, "Al": -1.42}, "mean_basin_volumes_Å3": {"Y": 17.6, "Ag": 28.0, "Al": 30.0}}, "ground_state": {"method": "r²SCAN", "program": "our DFT code", "energy_above_hull_meV_per_atom": 32, "magnetic_order": "none"}, "run_times": {"this_property": ["Our DFT code, r²SCAN single point with Bader charges (12 atoms, 320 k-points): 11 s on 16 vCPUs (AMD EPYC)."]}}